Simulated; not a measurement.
{"formula": "Yb2CuWO6", "space_group": "C2/m", "property": "magnetic ground state among collinear orders", "method": {"name": "r²SCAN+U (U = 3 eV on W)", "program": "dft", "known_error": "On oxides and halides with a U in our tests, it told rightly whether a magnet has a net moment or is an antiferromagnet in 158 of 184, missed measured ordered moments by 0.3 μB on average, and gave an order to 10 of 11 that really have none."}, "notes": ["The moments are spins alone, and a site's is that within a sphere whose radius is about 0.4 of its atom's shortest bond.", "The values with spin–orbit coupling rest on a further run, with no atom moved and the spins started along c. All the others leave it out.", "r²SCAN binds trivalent Yb too weakly, by about 0.6 eV for each Yb atom beyond its usual error, and divalent YbCl₂ by 0.4, in our tests against measurement. It also puts Yb's filled 4f levels too high, which narrows the gap of a compound of divalent Yb or closes it. r²SCAN binds monovalent Cu in oxides too weakly against divalent Cu and the metal, by about 0.1 eV for each Cu atom in our test against measurement. So it makes Cu₂O unstable against CuO and Cu, though the real one is stable."], "caution": "Some of these results are doubtful; see the notes after them.", "structure": {"cell": {"a": 9.854, "b": 5.387, "c": 5.304, "beta": 118.55}, "sites": [["Yb", "4i", 0.2435, 0, 0.711], ["Cu", "2a", 0, 0, 0], ["W", "2d", 0, 0.5, 0.5], ["O", "4i", 0.3015, 0, 0.1657], ["O", "8j", 0.078, 0.2523, 0.3365]], "relaxed_in": "r²SCAN+U (U = 3 eV on W)", "starting_structure": "a calculated one from the Alexandria database"}, "values": {"magnetic_order": "ferromagnetic", "kind_of_order_is_decided_in_this_method": false, "net_moment_μB_per_formula_unit": 1.0, "magnetisation_T": 0.094, "site_moments_μB": {"Yb": 0.48, "Cu": 0.08, "W": -0.03}, "spin_polarisation_at_fermi_level_percent": -100, "whole_band_gap_of_the_insulating_spin_eV": 0.92, "with_spin_orbit": {"sizes_of_spin_moments_μB": {"Yb": 0.37}, "net_spin_moment_μB_per_formula_unit": 0.75}, "without_it_on_the_same_k_points": {"sizes_of_spin_moments_μB": {"Yb": 0.48}, "net_spin_moment_μB_per_formula_unit": 1.0}, "list_of_orders": [{"order": "spins opposed in none of the Yb–Yb pairs at 3.55 Å, none at 4.03 Å, all at 4.22 Å and none at 5.39 Å", "energy_meV_per_magnetic_atom": -16.3}, {"order": "parallel spins", "energy_meV_per_magnetic_atom": 0}, {"order": "spins opposed in half of the Yb–Yb pairs at 3.55 Å, half at 4.03 Å, all at 4.22 Å and all at 5.39 Å", "energy_meV_per_magnetic_atom": 2.5}, {"order": "spins opposed in all of the Yb–Yb pairs at 3.55 Å, all at 4.03 Å, all at 4.22 Å and none at 5.39 Å", "energy_meV_per_magnetic_atom": 2.9}]}, "ground_state": {"method": "r²SCAN+U", "program": "dft", "energy_above_hull_meV_per_atom": 198}, "notes_on_the_results": {"notes": ["By their coarse meshes of k-points, the list's energies can be several meV off.", "The polarisation is averaged over about 0.1 eV, and is negative since it favours the minority spin.", "The magnetic order is undecided, since the states that were compared may fill their orbitals differently. The values are for the one that ends lowest. The pairs that O bridges at over 140° are Yb–O–Yb at 5.39 Å (141°).", "This is the lowest state found from 14 collinear starts. The list's distances and energies, per Yb, are from rougher runs with fewer k-points, on the structure relaxed from parallel spins. With the full k-points, and relaxed only where that promised a gain, the best other state lies 22 meV per Yb higher. The list leaves out further states, from +3.5 up.", "The list has an opposed order 16.3 meV per Yb below parallel spins, and no final run has, so they probably reached different fillings of the orbitals. So the order is in doubt, and the final runs' difference needn't be a coupling of the spins.", "It is a half-metal, with its gap in the majority spin.", "The crystal comes out as a metal with its U, which suits insulators: a U favours moments, and an order of charges or orbitals that would open a gap can be missed."]}}